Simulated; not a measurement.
{"molecule": "Ru(allyl)Br(CO)", "what": "The cross section and rate for the ionisation of (allyl)bromo(carbonyl)ruthenium by electrons, with its polarisability, in the gas", "formula": "C4H5BrORu", "ligands": {"allyl": "allyl", "CO": "carbonyl"}, "about": "Each species is calculated as one molecule in vacuum, in its lowest form found. Molecules are chosen to fill series, and some have never been made.", "series": ["The ions of Ru(allyl)(CO)X, in the gas", "The ions of Ru(allyl)Br(CO)ₙ, in the gas"], "method": {"structure": "The lowest form found of the neutral, a singlet, from starts that the learned potential OrbMol-v2 proposed. It was relaxed in ωB97X-D3(BJ), in PySCF.", "cross_section": "The binary-encounter-Bethe (BEB) model of Kim and Rudd (Phys. Rev. A 50, 3954), a formula with no fitted constant, on the binding and kinetic energies of Hartree–Fock orbitals from PySCF 2.15.1. Those are in def2-TZVP. The level with the largest share (66%) of the orbital that ωB97X-D3(BJ)'s ion lacks is moved to ωB97M-V's vertical ionisation energy, as is any that lies above that, and the others keep Hartree–Fock's energies, which are often too deep. The rates depend strongly on those levels, so they're rougher than the peak. It's the total over all the ions that a collision gives, but leaves out excitation followed by autoionisation. Orbitals of like energies are listed together. Atoms beyond Ne have that basis uncontracted, and SBKJC core potentials, after Huo and Kim (Chem. Phys. Lett. 319, 576). Ionisation from those cores is left out.", "on_G₀W₀'s_levels": "The same sum, on ωB97X-D3(BJ)'s orbitals in that basis, with their binding energies from PySCF's G₀W₀ (density-fitted, by analytic continuation), and with no level moved. Each estimates a band of the photoelectron spectrum, without spin–orbit coupling, though beyond about 20 eV a real band often breaks up into satellites. Levels that DFT puts deeper than 40 eV only keep DFT's energies, and are marked so. A level's make-up is Löwdin's, in the free atoms' orbitals.", "dipole_and_polarisability": "ωB97M-V without its VV10 term, in PySCF, with all electrons in x2c-TZVPPall and diffuse functions. The polarisability is the electronic part alone, from the dipole in small static fields."}, "checks_against_measurements": ["On 1 measured peak cross section of a transition metal's compound, BEB on Hartree–Fock's levels is off by 0.30 Å² (2.0%), but that is too few to judge. BEB on G₀W₀'s levels is off by 9.7%.", "The rates, and the cross sections away from the peak, aren't checked.", "On 23 measured first photoelectron bands of transition metals' compounds (mostly closed shells), G₀W₀ is off by a mean of 0.25 eV (2.6%) and at most 0.7 eV, which passes the limit of 5% that was set beforehand. Their deeper levels aren't checked.", "On 16 measured polarisabilities (of hydrides, halides, three metallocenes and OsO4), ωB97M-V is off by a mean of 0.31 Å³ (3.6%), which passes the limit of 6% that was set beforehand, as do its trends. It had no case like this one, so this counts as unchecked."], "vertical_ionisation_energy_eV": {"ωB97M-V": 8.47, "PBE0-D3(BJ)": 8.38, "r²SCAN-D4": 8.34, "B2GP-PLYP-D3(BJ)": 8.6, "CCSD(T)": 8.6}, "Hartree–Fock_orbitals_[binding_eV,kinetic_eV,electrons]": [[9.8, 32.9, 2], [10.0, 25.7, 2], [10.1, 37.7, 2, "moved to the ionisation energy"], [11.5, 35.0, 2], [11.7, 62.0, 2], [12.1, 42.9, 2], [12.9, 50.5, 2], [13.3, 33.1, 2], [15.5, 33.4, 2], [15.9, 30.1, 2], [17.1, 34.6, 2], [17.8, 49.8, 4], [18.3, 54.2, 2], [19.2, 31.2, 2], [21.9, 44.1, 2], [22.3, 56.8, 2], [26.0, 38.3, 2], [26.6, 14.0, 2], [30.6, 40.0, 2], [41.1, 77.2, 2], [61.0, 59.6, 6], [88.4, 37.2, 2], [307.6, 436.0, 8], [562.2, 794.4, 2]], "BEB_cross_section_Å²": {"10 eV": 0.299, "12 eV": 1.29, "15 eV": 3.42, "20 eV": 7.07, "30 eV": 12.6, "50 eV": 17.3, "70 eV": 18.4, "100 eV": 18.0, "200 eV": 14.5, "500 eV": 8.61, "1000 eV": 5.25}, "its_peak": {"eV": 76, "Å²": 18.4}, "BEB_rate_coefficient_for_Maxwellian_electrons_m³_per_s": {"kT = 2 eV": {"value": 6.7e-16, "with_the_methods'_highest_and_lowest_ionisation_energies": [6.4e-16, 7e-16]}, "kT = 3 eV": {"value": 4.7e-15, "with_the_methods'_highest_and_lowest_ionisation_energies": [4.6e-15, 4.8e-15]}, "kT = 5 eV": {"value": 2.7e-14, "with_the_methods'_highest_and_lowest_ionisation_energies": [2.7e-14, 2.8e-14]}, "kT = 10 eV": {"value": 1.3e-13, "with_the_methods'_highest_and_lowest_ionisation_energies": [1.3e-13, 1.3e-13]}}, "on_G₀W₀'s_levels": {"G₀W₀_levels_[binding_eV,kinetic_eV,electrons,make-up]": [[8.6, 51.1, 2, "61% Ru 4d"], [9.0, 37.2, 2, "63% Br 4p, 27% Ru 4d"], [9.4, 36.1, 2, "53% Br 4p, 24% Ru 4d"], [9.9, 49.8, 2, "57% Ru 4d, 26% Br 4p"], [10.7, 36.1, 2, "48% Br 4p, 30% Ru 4d"], [11.1, 40.4, 4, "42% Ru 4d, 28% C 2p"], [12.5, 32.9, 2, "58% C 2p"], [14.3, 34.4, 2, "64% C 2p, 29% H 1s"], [14.6, 31.1, 2, "58% C 2p, 26% H 1s"], [15.6, 40.3, 2, "57% C 2p, 24% O 2p"], [15.7, 51.0, 2, "57% O 2p, 34% C 2p"], [15.8, 58.1, 2, "31% O 2p, 21% Ru 4d"], [15.9, 43.6, 2, "44% C 2p, 37% O 2p"], [17.4, 30.9, 2, "58% C 2p, 24% H 1s"], [18.9, 65.4, 2, "38% O 2p, 26% C 2s"], [19.7, 34.3, 2, "36% C 2p, 29% H 1s"], [22.7, 39.4, 2, "49% C 2s, 23% H 1s"], [22.8, 14.4, 2, "92% Br 4s"], [26.2, 40.7, 2, "64% C 2s"], [34.5, 78.3, 2, "57% O 2s"], [53.9, 60.0, 6, "98% Ru 4p", "DFT's"], [77.3, 37.4, 2, "95% Ru 4s", "DFT's"], [281.4, 435.4, 8, "99% C 1s", "DFT's"], [525.1, 793.7, 2, "100% O 1s", "DFT's"]], "BEB_cross_section_Å²": {"10 eV": 0.449, "12 eV": 1.84, "15 eV": 4.4, "20 eV": 8.88, "30 eV": 15.2, "50 eV": 20.3, "70 eV": 21.3, "100 eV": 20.7, "200 eV": 16.5, "500 eV": 9.72, "1000 eV": 5.9}, "its_peak": {"eV": 73, "Å²": 21.3}, "BEB_rate_coefficient_for_Maxwellian_electrons_m³_per_s": {"kT = 2 eV": 8.9e-16, "kT = 3 eV": 6.1e-15, "kT = 5 eV": 3.4e-14, "kT = 10 eV": 1.6e-13}, "agreement": "Its first level, at 8.56 eV, is 1% above ωB97M-V's vertical ionisation energy without its spin–orbit shift. Its peak is 16% above that on Hartree–Fock's levels, and its rate at kT = 3 eV is 30% above theirs."}, "in_ωB97M-V": {"dipole_moment_D": 4.56, "mean_polarisability_Å³": 16.3}, "atoms_in_ωB97X-D3(BJ)_Å": "Ru 0.000 0.000 0.000; C 0.323 -0.855 1.892; C 1.478 -1.078 1.105; C 1.288 -1.653 -0.175; H 0.393 -0.240 2.781; H -0.452 -1.622 1.927; H 2.400 -0.555 1.333; H 0.581 -2.475 -0.287; H 2.105 -1.656 -0.886; Br -1.827 0.950 -1.204; C 1.186 1.337 0.041; O 1.959 2.182 0.079", "run_times": ["ωB97X-D3(BJ) relaxations of a neutral species, with its vibrations, and its single points in four functionals and with spin–orbit coupling, and its ions at that structure, its Hartree–Fock orbitals and its dipole in small fields, in PySCF (12 atoms): 2,687 s on 8 vCPUs (AMD EPYC).", "ωB97X-D3(BJ) single points of a neutral and its cation, with the neutral's Hartree–Fock orbitals and G0W0 levels, in PySCF (12 atoms): 118 s on 8 vCPUs (Intel Xeon)."]}